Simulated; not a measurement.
{"formula": "Ba3Ga3TaSi2O14", "space_group": "P321", "property": "electric field gradients and quadrupole couplings", "method": {"name": "r²SCAN", "program": "dft", "known_error": "In our tests on 74 crystals, 83 quadrupole couplings of various elements lay typically 10% from the measured ones, and within 25% four times in five, though small ones can be far off."}, "notes": ["The gradients are for atoms at rest. Vzz is the tensor's principal value of largest size. A coupling is the size of eQVzz/h, for the isotope's tabulated quadrupole moment Q (Stone, IAEA, INDC(NDS)-0833, 2021). A site's number counts its element's sites in the structure's order.", "Spin–orbit coupling is left out, which can move the gradients at and beside Ta. In our tests it moved some heavy elements' by next to nothing, and Bi's in Bi₂Se₃ by over half.", "The remaining notes are on the crystal's structure and ground state.", "In a wide-gap oxide of Ti, V, Nb, Ta, Mo or W, the gap in r²SCAN is typically 0 to 15% below the measured edge of absorption, by our tests."], "caution": "Some of these results are doubtful; see the notes after them.", "values": {"sites": {"Ba": {"Vzz_1e21_V_per_m2": -7.5, "asymmetry": 0.91, "isotope": "137Ba", "quadrupole_coupling_size_MHz": 42.8, "highest_NQR_line_MHz": 24.1}, "Ga": {"Vzz_1e21_V_per_m2": -6.87, "asymmetry": 0.02, "Vzz_axis": "at 26° to its shortest bond (to O)", "isotope": "69Ga", "quadrupole_coupling_size_MHz": 28.4, "highest_NQR_line_MHz": 14.2}, "Ta": {"Vzz_1e21_V_per_m2": -11.8, "asymmetry": 0.0, "isotope": "181Ta", "quadrupole_coupling_size_MHz": 907, "highest_NQR_line_MHz": 194}, "Si": {"Vzz_1e21_V_per_m2": -2.35, "asymmetry": 0.0}, "O1": {"Vzz_1e21_V_per_m2": 3.85, "asymmetry": 0.0, "isotope": "17O", "quadrupole_coupling_size_MHz": 2.38, "highest_NQR_line_MHz": 0.715}, "O2": {"Vzz_1e21_V_per_m2": 6.66, "asymmetry": 0.07, "isotope": "17O", "quadrupole_coupling_size_MHz": 4.12, "highest_NQR_line_MHz": 1.24}, "O3": {"Vzz_1e21_V_per_m2": 7.15, "asymmetry": 0.31, "isotope": "17O", "quadrupole_coupling_size_MHz": 4.42, "highest_NQR_line_MHz": 1.3}}}, "structure": {"cell": {"a": 8.538, "c": 5.194}, "sites": [["Ba", "3e", 0.4312, 0, 0], ["Ga", "3f", 0.7441, 0, 0.5], ["Ta", "1a", 0, 0, 0], ["Si", "2d", "1/3", "2/3", 0.4809], ["O", "2d", "1/3", "2/3", 0.7879], ["O", "6g", 0.1073, 0.2171, 0.7741], ["O", "6g", 0.176, 0.7013, 0.3553]], "relaxed_in": "r²SCAN", "starting_structure": "a measured one from the Crystallography Open Database"}, "ground_state": {"method": "r²SCAN", "program": "dft", "energy_above_hull_meV_per_atom": 0, "magnetic_order": "none"}, "notes_on_the_results": {"notes": ["Among the atoms of Ga, Vzz lies along 3 different directions.", "By Löwdin's projections, Ga's p orbital along the axis of Vzz holds 0.44 electrons, and the two across it 0.41 each on average. These counts move charge from anions to cations, so they compare only between sites with like neighbours, and to about 0.03 electron. In our tests an imbalance of under 0.2 electron followed the gradient poorly.", "Where the asymmetry is near 1, Vzz's sign and axis say little."]}, "run_times": {"this_property": ["r²SCAN single point with electric field gradients (23 atoms, 144 k-points): 24 s on 4 vCPUs (AMD EPYC).", "r²SCAN single point (23 atoms, 144 k-points): 37 s on 4 vCPUs (AMD EPYC).", "Together these used 4.1 vCPU-minutes."]}}